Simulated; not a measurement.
{"formula": "La2Al2Ge2C", "space_group": "C2/m", "property": "orbital make-up of the electronic states", "method": {"name": "r²SCAN, with Löwdin's projections of the states", "program": "our DFT code", "known_error": "In our tests on 61 crystals, our DFT code and VASP agreed within 0.05 eV on a centre and 1 point on a share nine times in ten, but another choice of orbitals often changes a share by 10 to 60% of itself, and typically moves a centre by 0.1 eV, or by 0.3 for an early metal's d and 0.7 for a metal's p."}, "notes": ["Our DFT code projects the states on free atoms' orbitals, made orthogonal by Löwdin's method, and our own script averages over energy, so counts and shares are approximate.", "A shell's centre is the mean energy of the middle 80% of its filled states, over all its element's atoms, and its marks are the means around their 10% and 90% points. Its count includes its share of the bonds, so a formally empty shell has one too.", "Energies are from the Fermi level, and states are counted down to −12 eV, or −17 for La 5d, Al 3p, Ge 4s, Ge 4p and C 2p. A shell may have gaps between its marks, so its centre is a mean and needn't be a level. Weight in a distant band can pull a mark far out, and the centre too.", "Densities of states are of both spins, and are converged to about 5%, except beside narrow peaks and in dips. Those at the Fermi level are averaged over about 0.1 eV, so beside a steep edge they take in its tail.", "The rest of the states lies in shells that aren't named, such as most elements' outer s, or in no orbital, as between the atoms. Most metals' empty p shells aren't projected on, so their neighbours' counts and shares take in part of that weight.", "The d shell of La is wide enough to take in part of the neighbours' states, so its weight in the filled states and at the Fermi level can be too high.", "The f shell of La is empty in the free atom, so its count is mixed in from other states, and its weight in the filled states and at the Fermi level depends much on the projection."], "values": {"filled_shells": {"La 5d": {"electrons_per_atom": 1.9, "centre_eV": null, "lower_mark_eV": null, "upper_mark_eV": -0.8}, "La 4f": {"electrons_per_atom": 0.2, "centre_eV": -1.61, "lower_mark_eV": -5.2, "upper_mark_eV": -0.4}, "Al 3p": {"electrons_per_atom": 1.7, "centre_eV": null, "lower_mark_eV": null, "upper_mark_eV": -1.7}, "Ge 4s": {"electrons_per_atom": 1.3, "centre_eV": -8.32, "lower_mark_eV": -9.9, "upper_mark_eV": -3.7}, "Ge 4p": {"electrons_per_atom": 3.1, "centre_eV": -2.35, "lower_mark_eV": -5.0, "upper_mark_eV": -0.6}, "C 2p": {"electrons_per_atom": 3.5, "centre_eV": -2.65, "lower_mark_eV": -5.6, "upper_mark_eV": -0.9}}, "states_at_the_fermi_level_per_eV_per_atom": 0.1, "mean_states_per_eV_per_atom_in_ranges_from_the_fermi_level": {"−1.5 to 0 eV": 0.42, "−0.3 to 0 eV": 0.15, "0 to 0.3 eV": 0.093, "0 to 1.5 eV": 0.36}, "shares_at_the_fermi_level_percent": {"Ge 4p": 37, "La 5d": 35, "C 2p": 12, "La 4f": 6, "Al 3p": 4, "Ge 4s": 1, "the rest": 6}, "states_at_the_fermi_level_per_eV_per_atom_of_its_element": {"La 5d": 0.12, "La 4f": 0.022, "Al 3p": 0.016, "Ge 4s": 0.003, "Ge 4p": 0.13, "C 2p": 0.081}}, "structure": {"cell": {"a": 11.858, "b": 4.026, "c": 7.239, "beta": 122.48}, "sites": [["La", "4i", 0.4536, 0, 0.7146], ["Al", "4i", 0.1856, 0, 0.0798], ["Ge", "4i", 0.1787, 0, 0.7058], ["C", "2a", 0, 0, 0]], "relaxed_in": "r²SCAN", "starting_structure": "a calculated one from the Alexandria database"}, "ground_state": {"method": "r²SCAN", "program": "our DFT code", "energy_above_hull_meV_per_atom": 50, "magnetic_order": "none"}, "notes_on_the_results": {"notes": ["Part of La 5d lies far down, among the s bands, which pull its lower mark down to −8.6 eV, and can pull its centre too, which comes out at −2.86 eV, so neither is given as a value.", "Part of Al 3p lies far down, among the s bands, which pull its lower mark down to −9.7 eV, and can pull its centre too, which comes out at −4.72 eV, so neither is given as a value.", "Within 1.5 eV of the Fermi level the density of states, per eV and atom and averaged over about 0.1 eV, is highest (0.68) at −0.80 eV. Within 1.5 eV of the Fermi level it is lowest (0.091) at +0.10 eV."]}, "run_times": {"this_property": ["Our DFT code, r²SCAN single point with density of states (7 atoms, 10×10×10 k-mesh, 19×19×19 k-mesh for the density of states): 75 s on 16 vCPUs (Intel Xeon)."]}}